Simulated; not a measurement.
{"formula": "NiGa2S4", "space_group": "P-3m1", "property": "lattice thermal conductivity", "of": {"temperature_K": 300}, "method": {"name": "the phonons' Boltzmann equation with three-phonon, four-phonon and isotope scattering but none by spins, and wave-like tunnelling between branches, on forces from r²SCAN+rVV10", "program": "The DFT code, phono3py 4.13 and FourPhonon 1.3, with our own scripts for the force constants", "known_error": "In our test of r²SCAN+rVV10 near 300 K on 14 crystals of layers or chains, and none of molecules, it was typically a factor of 1.4 from the measured value, and mostly too high. None of those was a metal or a magnet, or held hydrogen."}, "notes": ["The crystal is taken as perfectly ordered, and any mixing of its elements on one kind of site, as in a solid solution, would usually lower the conductivity, and greatly if their masses differ widely.", "The conductivity is a mean over directions, for the perfect lattice as it is at 0 K, whether or not that survives to this temperature.", "The force constants were fitted to the forces in 28 randomly displaced supercells, with Born charges found by perturbation theory with PBEsol+U, on the crystal as relaxed in that, with a U of 6.2 eV on Ni.", "Across weak bonds the value is the least sure: in three layered crystals, other random supercells moved it by 11 to 24%, and the ratio of the best direction to the worst by up to 37%.", "The strongest bonds set the cubic forces' share, which says little of a loosely held atom.", "The carriers' medians are weighted by the heat that each mode carries, and that of the free path needn't be the product of the other two. These medians follow whichever modes still carry the heat, so more scattering can raise them.", "The carriers' speed along a direction is only its part that way, and the figures that name no direction are of the mean.", "Branches are counted from the lowest at each wavevector.", "The phonons' mesh has 1,805 wavevectors, and a listed mode's share of the heat is that of all its equivalent wavevectors together. The modes nearest Γ also stand for the longer waves that the mesh misses, so their shares, and those of the lowest frequencies, depend on the mesh.", "The grains' walls are taken to scatter every phonon. The values by axis within one grain have the bulk crystal's tunnelling.", "An element's sites are numbered in the order in which the structure lists them.", "The heat capacity and the diffusivity too are the vibrations' alone.", "Wavevectors q are in the reciprocal axes of the conventional cell.", "The remaining notes are on the crystal's structure and ground state.", "Without a U, the gap in r²SCAN+rVV10 of a compound with moments on an open d shell can be several times too narrow.", "r²SCAN+rVV10 can choose the wrong magnetic order, or give one to a crystal that really has none."], "caution": "The crystal's structure or ground state is in some doubt; see the notes after the results.", "values": {"conductivity_W_per_m_K": 18, "conductivity_by_axis_W_per_m_K": {"a": 26, "b": 26, "c": 2.8}, "isotopically_pure_conductivity_W_per_m_K": 19, "conductivity_in_100_nm_grains_W_per_m_K": 9.0, "conductivity_by_axis_within_one_100_nm_grain_W_per_m_K": {"a": 13, "b": 13, "c": 0.82}, "frequency_below_which_heat_is_carried_in_100_nm_grains_cm-1": {"50%": 89, "90%": 140}, "percent_of_heat_by_the_lowest_three_branches_in_100_nm_grains": 53, "lattice_thermal_diffusivity_mm2_per_s": 9.6, "isochoric_heat_capacity_MJ_per_m3_K": 1.9, "heat_carriers": {"median_free_path_nm": 76, "median_speed_km_per_s": 2.8, "median_lifetime_ps": 24, "percent_of_heat_capacity_that_carries_half_the_heat": 1.8}, "heat_carriers_along_the_best_direction": {"median_speed_km_per_s": 2.3, "median_lifetime_ps": 23, "percent_of_heat_capacity_that_carries_half_the_heat": 1.4}, "heat_carriers_along_the_worst_direction": {"median_speed_km_per_s": 2.3, "median_lifetime_ps": 180, "percent_of_heat_capacity_that_carries_half_the_heat": 0.04}, "frequency_below_which_heat_is_carried_cm-1": {"50%": 65, "90%": 123}, "percent_of_heat_by_frequency_cm-1": {"0 to 20": 6, "20 to 40": 29, "40 to 60": 10, "60 to 80": 18, "80 to 100": 16, "100 to 120": 11, "120 to 140": 6, "140 to 160": 2, "over 160": 4}, "percent_of_heat_by_branch": {"1": 20, "2": 22, "3": 23, "4": 10, "5": 7, "6": 7, "7 to 21": 10}, "modes_that_carry_the_most_heat": [{"branch": 3, "at": "q = (1/19, 0, 0)", "equivalent_wavevectors": 6, "frequency_cm-1": 32, "speed_km_per_s": 5.7, "lifetime_ps": 160, "percent_of_heat": 5.4}, {"branch": 2, "at": "q = (1/19, 0, 0)", "equivalent_wavevectors": 6, "frequency_cm-1": 20, "speed_km_per_s": 3.4, "lifetime_ps": 300, "percent_of_heat": 3.7}, {"branch": 3, "at": "q = (1/19, 0, 1/5)", "equivalent_wavevectors": 6, "frequency_cm-1": 34, "speed_km_per_s": 5.2, "lifetime_ps": 140, "percent_of_heat": 3.4}, {"branch": 3, "at": "q = (0, 1/19, 1/5)", "equivalent_wavevectors": 6, "frequency_cm-1": 34, "speed_km_per_s": 5.2, "lifetime_ps": 90, "percent_of_heat": 2.2}, {"branch": 2, "at": "q = (0, 1/19, 1/5)", "equivalent_wavevectors": 6, "frequency_cm-1": 21, "speed_km_per_s": 3.1, "lifetime_ps": 240, "percent_of_heat": 2.2}, {"branch": 1, "at": "q = (1/19, 0, 0)", "equivalent_wavevectors": 6, "frequency_cm-1": 11, "speed_km_per_s": 2.3, "lifetime_ps": 250, "percent_of_heat": 1.4}, {"branch": 1, "at": "q = (0, 1/19, 1/5)", "equivalent_wavevectors": 6, "frequency_cm-1": 21, "speed_km_per_s": 2.6, "lifetime_ps": 210, "percent_of_heat": 1.4}, {"branch": 2, "at": "q = (1/19, 0, 1/5)", "equivalent_wavevectors": 6, "frequency_cm-1": 22, "speed_km_per_s": 3.1, "lifetime_ps": 150, "percent_of_heat": 1.3}], "heat_capacity_weighted_anharmonic_linewidth_percent_of_frequency": 0.81, "cubic_forces_at_classical_thermal_displacements_percent_of_harmonic": 17, "four_phonon_percent_of_heat_carrying_phonons_scattering": 5, "tunnelling_percent_of_conductivity": 0}, "structure": {"cell": {"a": 3.612, "c": 12.022}, "sites": [["Ni", "1a", 0, 0, 0], ["Ga", "2d", "1/3", "2/3", 0.2818], ["S", "2d", "1/3", "2/3", 0.0991], ["S", "2d", "1/3", "2/3", 0.6327]], "relaxed_in": "r²SCAN+rVV10", "starting_structure": "a calculated one from the Materials Project"}, "ground_state": {"method": "r²SCAN+rVV10", "program": "dft", "energy_above_hull_meV_per_atom": 0, "magnetic_order": "antiferromagnetic"}, "notes_on_the_results": {"notes": ["The forces are those of the antiferromagnetic state that was calculated, at 0 K. Its spins then have less symmetry than the crystal, so the fit averages the force constants over their domains, and misses the harmonic forces by 2.1%. Heat that the spins carry is left out, and so is their scattering of phonons. That scattering would lower the lattice's part, above all where the spins are disordered. In our test at 300 K, MnF₂, MnO and MnTe, and NiO and Fe₂O₃ with a U, came out at 0.7 to 1.4 times their measured conductivities, but Cr₂O₃ at 3.4 times.", "The conductivity would be 6% higher without four-phonon scattering, and 6% lower in the relaxation-time approximation.", "Our own correction for the longest sound waves, which phono3py's mesh samples poorly, gives 10% of the conductivity.", "By the fitted force constants, the lowest optical mode at Γ is 46 cm⁻¹, moving the atoms mostly perpendicular to c, with 70% of its kinetic energy on Ga and 30% on S (29% on S2); and the lowest mode of the waves that double the cell, at A, is 17 cm⁻¹, moving the atoms mostly perpendicular to c, with 40% of its kinetic energy on S (23% on S1 and 17% on S2), 38% on Ga and 22% on Ni. Under 40 cm⁻¹ the fit can be off by tens of cm⁻¹, and can hide a weak instability.", "A separate calculation of its harmonic spectrum, by frozen waves, found no imaginary mode at its own wavevectors.", "The remaining notes are on the crystal's structure and ground state.", "Learned potentials relaxed some other structures of this formula and put them higher, and DFT didn't calculate them, so one may still be lower.", "In rougher runs, whose k-points may differ, another magnetic order has nearly the lowest one's energy, and a gap in r²SCAN+rVV10 that is about 0.4 eV wider.", "In its magnetic order, a distortion shifts atoms by up to 0.02 Å, which is averaged out in the structure that is given."]}, "run_times": {"this_property": ["Drawing of randomly displaced supercells: 1 s on 4 vCPUs (Intel Xeon).", "r²SCAN+rVV10 single point, 32 runs (spin-polarised): from 38 s (84 atoms, 5 k-points) to 2.9 min (140 atoms, 2×2×2 k-mesh) on 16 vCPUs (AMD EPYC), summing to 48 min.", "PBEsol+U single point (28 atoms, 16 k-points, spin-polarised): 33 s on 4 vCPUs (AMD EPYC).", "PBEsol+U relaxation, 2 runs (28 atoms, spin-polarised): 26 s (84 k-points, 2 steps) and 27 s (16 k-points, 8 steps) on 16 vCPUs (AMD EPYC).", "PBEsol+U single point with band energies, 2 runs (28 atoms, 84 k-points, spin-polarised): 43 s (bands at 65 k-points) and 43 s (bands at 37 k-points) on 16 vCPUs (AMD EPYC).", "PBEsol+U DFPT permittivity and Born charges with their ground state (28 atoms, 40 k-points, 576-point k-mesh for the field's response in a reduced basis, spin-polarised): 23 min on 32 vCPUs (Intel Xeon).", "phono3py and FourPhonon, phonon Boltzmann transport with three-phonon scattering and randomly sampled four-phonon processes, after a fit of force constants to given forces (7 atoms, 1,805 three-phonon q-points): 4.2 min on 16 vCPUs (AMD EPYC).", "Together these used 27 vCPU-hours."]}}